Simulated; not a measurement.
{"formula": "TiNiSn", "space_group": "F-43m", "property": "a first look at the mean thermal expansion and, from orthorhombic up, each axis's", "method": {"name": "quasi-harmonic phonons in a learned potential, starting from the crystal as relaxed in r²SCAN", "program": "the learned potential PET-OMAD", "settings": {"potential": "PET-OMAD"}, "run_in": "PET-OMAD", "by_quantity": ["bulk modulus: PET-OMAD, Reuss's bound at 300 K, on a structure that the potential relaxed and DFT didn't", "Grüneisen parameter, linear thermal expansion: PET-OMAD, quasi-harmonic to first order, on a structure that the potential relaxed and DFT didn't, at 300 K", "heat capacity: PET-OMAD, quasi-harmonic to first order, at constant pressure, on a structure that the potential relaxed and DFT didn't, at 300 K", "mean linear thermal expansion: PET-OMAD, quasi-harmonic to first order, on a structure that the potential relaxed and DFT didn't"], "in_general": "The potential, not DFT, relaxes the crystal, whose phonons are calculated with it pulled and pushed. Grüneisen's relation gives the expansion, at the volume of 0 K. A potential's phonons can change erratically with strain. Which axis expands most is often wrong. The potential gives the forces and stresses. Our own scripts relax the crystal and take its compliance and force constants by finite differences, phonopy interpolates those, and the scripts sum over the modes.", "caveats": ["This first-order formula was chosen here over the full quasi-harmonic one because it matched measured expansions better, and this crystal may have been among those compared."]}, "structure": {"cell": {"a": 5.905}, "sites": [["Ti", "4a", 0, 0, 0], ["Ni", "4c", 0.25, 0.25, 0.25], ["Sn", "4b", 0.5, 0.5, 0.5]], "relaxed_in": "r²SCAN", "starting_structure": "a calculated one from the Materials Project"}, "values": {"mean_linear_thermal_expansion_at_300_K_by_a_learned_potential_in_10⁻⁶/K": 9.4, "mean_linear_thermal_expansion_from_300_to_1000_K_by_a_learned_potential_in_10⁻⁶/K": 10.0, "mean_Grüneisen_parameter_at_300_K_by_a_learned_potential": 1.57, "thermal_pressure_coefficient_at_300_K_by_a_learned_potential_in_MPa/K": 3.54, "Reuss_bulk_modulus_at_300_K_by_a_learned_potential_in_GPa": "123.5 (and 126.4 at 0 K without vibrations)", "heat_capacity_at_constant_pressure_at_300_K_by_a_learned_potential_in_J/(K·mol_of_atoms)": 23.4, "thermal_expansion_along_a_at_300_K_by_a_learned_potential_in_10⁻⁶/K": 9.4, "thermal_expansion_along_b_at_300_K_by_a_learned_potential_in_10⁻⁶/K": 9.4, "thermal_expansion_along_c_at_300_K_by_a_learned_potential_in_10⁻⁶/K": 9.4}, "notes_on_the_results": {"notes": ["Thermal expansion, quasi-harmonic to first order, in the learned potential PET-OMAD, which learned PBEsol. The potential itself relaxed the crystal, to 16.85 Å³ per atom, and every value here is for that structure, which DFT didn't relax. The phonons are on a dense mesh, with the crystal pulled and pushed a little. It leaves out electrons, spins, defects, melting and other changes of phase, and any anharmonicity beyond the modes' shift with strain.", "At 300 K the mean linear coefficient is 9.4 × 10⁻⁶/K. The mean coefficient is 5.3 at 100 K, 8.5 at 200 K, 9.8 at 400 K, 10.0 at 500 K, 10.1 at 700 K, 10.2 at 1000 K and 10.2 at 1300 K, and averages 10.0 from 300 to 1000 K. The modes and the stiffness are kept as at 0 K, so a real crystal's coefficient usually rises further when hot.", "At 300 K the coefficient is the mean Grüneisen parameter, 1.57, times the heat capacity, 2.26 J/(K cm³), over three times the bulk modulus, 125.1 GPa by Reuss's bound, all at the volume that zero-point motion gives at 0 K. The first two multiply to the thermal pressure coefficient, by which the pressure rises at fixed volume: 3.54 MPa/K.", "The lowest third of the modes, at 110 cm⁻¹ on average and with 71% of their kinetic energy on Sn, have a Grüneisen parameter of 1.26, and add 2.7 × 10⁻⁶/K to the mean coefficient. For the middle third (213 cm⁻¹, 47% on Ti) those are 1.61 and 3.2, and for the highest (260 cm⁻¹, 42% on Ti) 1.87 and 3.6.", "Zero-point motion changes the static crystal's volume by +0.45%, and warming to 300 K by a further +0.55%. That takes the bulk modulus from the static crystal's 126.4 GPa to 123.5. The heat capacity at 300 K is 23.1 J/(K·mol of atoms) at constant volume, and 23.4 at constant pressure."]}, "run_times": {"this_calculation": ["The learned potential PET-OMAD, relaxation (3 atoms): 9 s on 4 vCPUs (AMD EPYC).", "The learned potential PET-OMAD, relaxation, and quasi-harmonic phonons in supercells (3-atom unit cell): 27 s on 4 vCPUs (AMD EPYC).", "Together these used 2.4 vCPU-minutes."]}}